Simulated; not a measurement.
{"formula": "ClF", "space_group": "P2_1/c", "property": "effective masses", "method": {"name": "r²SCAN+rVV10 without spin–orbit coupling or phonons, as the bare bands' conductivity masses, averaged over each edge's carriers at 300 K", "program": "The DFT code and BoltzTraP2 26.3.1"}, "notes": ["A carrier's mass is the harmonic mean over directions.", "The distance to the next band is the least at one k-point, among the states within 0.1 eV of the edge.", "Values are capped at 50 mₑ. A heavier mass is only rough, and the interpolation's noise can make it far too light.", "Coordinates of k are in the reciprocal axes of the conventional cell.", "The remaining notes are on the crystal's structure and ground state.", "In a crystal of molecules, the gap in r²SCAN+rVV10 was typically 35 to 45% narrower than by G₀W₀ in our tests."], "caution": "Some of these results are doubtful; see the notes after them.", "values": {"electron_mass_mₑ": 0.9, "electron_masses_by_direction_mₑ": {"along b": 0.6, "normal to the bc plane": 0.86, "along c": 1.9}, "electron_density_of_states_mass_mₑ": 0.97, "effective_density_of_conduction_states_at_300_K_per_cm3": 2.4e+19, "conduction_bottom_at": "zone-boundary point k = (0.5, 0, 0)", "distance_to_the_next_conduction_band_eV": 0.6, "hole_mass_mₑ": 4.3, "hole_masses_by_direction_mₑ": {"along b": 1.9, "along c": 5.4, "normal to the bc plane": "over 50"}, "hole_density_of_states_mass_mₑ": 7.2, "effective_density_of_valence_states_at_300_K_per_cm3": 4.9e+20, "valence_top_at": "zone-boundary point k = (0.5, 0, 0)", "distance_to_the_next_valence_band_eV": 0.12}, "structure": {"cell": {"a": 6.153, "b": 3.767, "c": 6.318, "beta": 104.59}, "sites": [["Cl", "4e", 0.1637, 0.007, 0.2923], ["F", "4e", 0.382, 0.2174, 0.8503]], "relaxed_in": "r²SCAN+rVV10", "starting_structure": "a calculated one from the Materials Project"}, "ground_state": {"method": "r²SCAN+rVV10", "program": "dft", "energy_above_hull_meV_per_atom": 65, "magnetic_order": "none"}, "notes_on_the_results": {"notes": ["Holes, whose edge lies at the zone-boundary point k = (0.5, 0, 0): 1.94 mₑ along b, 5.37 along c and 390 normal to the bc plane, with a harmonic mean of 4.26. Their density-of-states mass, with all bands and valleys, is 7.21 mₑ. At the edge's own wavevector, the next band lies 0.33 eV lower. Among the states within 0.1 eV of the edge, that vertical distance falls to about 0.12 eV.", "The remaining notes are on the crystal's structure and ground state.", "Another structure of this formula, one from Alexandria in space group P2_12_12_1, lies 7 meV per atom below the crystal."], "on_the_method": {"known_error": "We have no test on crystals of molecules or on bands as narrow as its holes', whose masses depend strongly on the functional, and whose real carriers often hop as small polarons."}}, "run_times": {"this_property": ["r²SCAN+rVV10 single point with band energies (8 atoms, 60 k-points, bands at 113 k-points): 10 s on 4 vCPUs (AMD EPYC).", "r²SCAN+rVV10 single point with band energies, 4 runs (8 atoms, 60 k-points): from 5 s (bands at 280 k-points) to 8 s (bands at 320 k-points) on 16 vCPUs (AMD EPYC), summing to 25 s.", "BoltzTraP2, band interpolation and Boltzmann transport (8 atoms, 6 bands, 621 irreducible k-points): 10 s on 4 vCPUs (AMD EPYC).", "Together these used 8.0 vCPU-minutes."]}}